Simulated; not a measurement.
{"property": "core-level binding energies and their shifts (XPS)", "surface": "amorphous HfO₂ with 6.7 OH per nm²", "species": "SiMe3(OMe) (methoxytrimethylsilane), adsorbed whole. Its O is bonded to 1 Hf of the surface.", "structure_from": "r²SCAN+rVV10 in our DFT code relaxed it, after a search with a learned potential. It's the lowest structure found in which the adsorbate stays whole, and its reactions, which may lead lower, weren't searched for. In that functional it lies at -1.28 eV from the clean slab and the free adsorbate.", "series": ["Core levels after adsorption of trimethylsilyl compounds, Me3SiX, on amorphous HfO₂ with 6.7 OH per nm², changing the group X", "Core levels after adsorption of SiMe3(OMe) on hydroxylated amorphous oxides, changing the oxide"], "slab": "The slab was cut from a glass that the learned potential PET-MAD-S 1.6 quenched from the melt, and that r²SCAN+rVV10 relaxed to zero stress. Its lower part is held, and carries three split water molecules. That potential placed the water, and annealed the slab, and r²SCAN+rVV10 then chose among several forms. Here its cell has 64 O, 28 Hf, 26 H, Si and 4 C in all, on 1.19 nm², which makes 0.84 of the added species per nm². This is one patch of 1.2 nm² of one glass, whose sites differ from each other and from other patches'.", "definition": "A binding energy is the energy that takes one electron out of that atom's core shell, with the other electrons relaxed and the nuclei held, as in the main line of an X-ray photoelectron spectrum (XPS). It counts from the clean face's vacuum level, with the substrate's own lines held where they are on the clean face, as spectra are aligned in practice. A measured spectrum counts from the sample's Fermi level, and so lies several eV lower, so it's the distances between the lines here, the substrate's included, that compare with one. A shift is this line less the other, so that a positive one is a higher binding energy. Its initial-state part is the change in the depth of the shell's Kohn–Sham level without a hole, and its final-state part is the rest, which is negative where the hole is better screened. Satellites, multiplets and vibrations are left out.", "method": "Plane-wave PAW DFT in VASP 6.6.1, in r²SCAN, HSE06 and PBEsol, all on that one structure, with a cutoff of 450 eV, real-space projectors, Gaussian smearing of 0.05 eV, the Γ point, and the Coulomb kernel cut off across the vacuum. The PAW files are O, Hf_sv_GW, H, Si_GW and C. Each energy is the difference of two self-consistent total energies, with and without the hole (ΔSCF). The hole is spherical and has no spin, and the rest of the core is frozen. The runs have no spin. The electron leaves the slab. Our own classical correction turns the thin slab, with a hole in every cell, into a thick solid with one hole. It treats the hole as a charge in a layered dielectric (after Komsa and Pasquarello, Phys. Rev. Lett. 110, 095505, 2013), whose permittivity is the slab's own answer to a field in r²SCAN. With a hole the bands' fillings are held, with few or no empty bands, so VASP's warnings of too few bands and of their order are expected. The energy is minimised until a step gains under 3 meV, or for at most 16 steps (twice, if those still gain over 30), in PBEsol from the ground state's orbitals, and then in each other functional from the last one's. That aims at the state which grows out of the ground state, though where the hole pulls an empty level down, electrons can drift into it. Charges are Bader's, from critic2, and count the hole's own. They're only a rough guide to a shift, since a hole makes its atom's basin swell, and the border between two atoms of one element moves easily. So a species' gain of Bader electrons overstates what the hole draws from the slab, most of all where its atom is bonded to the surface. A bond here is a distance within about 0.4 Å of the sum of two covalent radii.", "scale": "The calculation gives only differences, so each functional is made to match one measured line of each element, which no shift depends on: Si 2p3/2 at 107.1 eV in SiH4 gas (our estimate from the 107.3 eV that Ozaki et al., 2016 give for Si 2p, which we take for the doublet's centre); O 1s at 539.9 eV in H2O gas (as given by Ozaki et al., 2016); C 1s at 290.84 eV in CH4 gas (as given by Wang and Chong, 2025); Hf 4f7/2 at 14.2 eV from the Fermi level in hafnium (as given by the X-Ray Data Booklet), with HSE06 made to match r²SCAN on HfCl4 gas instead. ", "known_errors": "Our lab check was on OH, water and small molecules on oxides, half of them on TiO₂. r²SCAN missed 14 measured shifts between two lines of one element in one sample by 0.30 eV on average, or 11% of their mean size (HSE06 by 0.31 eV and PBEsol by 0.29 eV), and by 1.1 at most, and had the right sign in 14 of the 14 of 0.2 eV or more. It missed 4 distances between lines of unlike elements by 0.34 eV on average, or 0.16% (HSE06 by 0.26 eV and PBEsol by 0.53 eV), and by 0.5 at most. That met our own marks. It had no case like this one, with such a species on this sort of substrate, so these values' errors may be larger. A transition metal's own line in a compound is less sure: r²SCAN missed 6 measured shifts of Ti, Cr, Fe and Co between gases by 0.45 eV on average, or 18% (HSE06 by 0.30 eV). The scale of Hf is set in a metallic crystal, and carries over to other materials less well. On such scales r²SCAN's binding energies of gases were off from measurements by -0.1 to +0.1 eV for Sn, -1.2 to -0.3 eV for Ti, -1.1 to -0.3 eV for Cr, +0.3 to +0.4 eV for Fe and +0.2 to +0.9 eV for Co (at most 0.3%), and no other element was tested. A distance between such a line and another element's has that error too, and shifts between like compounds should be surer. On the molecules by which we chose the PAW files, r²SCAN's shifts differed on average from those of all-electron PySCF, whose whole core relaxes, by 0.18 eV for Si (7%; 6 molecules; 0.11 eV in the final-state part alone), 0.03 eV for O (2%; 8 molecules; 0.05 eV in the final-state part alone), 0.05 eV for C (1%; 10 molecules; 0.03 eV in the final-state part alone) and 0.04 eV for Hf (2%; 3 molecules; 0.25 eV in the final-state part alone). In tests on a few insulators and semiconductors, a line moved by 0.03 eV on average and 0.16 at most with the holes twice as far apart, at the same coverage (21 holes, in PBEsol); by 0.03 eV on average and 0.10 at most with a thicker slab (9 holes, in PBEsol); by 0.01 eV on average and 0.08 at most with a finer k-mesh (15 holes, in PBEsol); by 0.03 eV on average and 0.13 at most with a cutoff of 600 eV and exact projectors (9 holes, in r²SCAN). Between our thin slabs of one compound, the distance of the substrate's own lines from each other varies by up to about 0.4 eV (0.7 in SrTiO₃). No shift of a surface species from a free molecule was checked against measurements, and such a one also has the error of the face's vacuum level. The lines are for this coverage, and include the field of the species in the other cells. In three PBEsol tests outside metals, a quarter of the coverage moved a line by 0.14 to 0.37 eV, or 14 to 27% of the species' change to the vacuum level. A line also depends on its structure: bonds 0.02 Å shorter moved one molecule's Hf 4f by 0.22 eV.", "substrate": {"about": "Its own lines are of a hole on one atom near the clean slab's middle, which is only 6 Å under its outermost atoms, moved by their initial-state shifts to the mean of that element's atoms there.", "binding_energy_eV": {"Hf 4f7/2": {"r²SCAN": 20.53, "HSE06": 20.5, "PBEsol": 20.19}, "O 1s": {"r²SCAN": 534.35, "HSE06": 534.35, "PBEsol": 534.51}}, "standard_deviation_of_those_atoms'_levels_in_r²SCAN_eV": {"Hf": 0.2, "O": 0.3}, "electronic_permittivity_in_the_slab's_middle_in_r²SCAN": 4.3, "change_of_the_vacuum_level_from_the_clean_face's_in_r²SCAN_eV": -0.37}, "lines": [{"line": "Si 2p3/2", "atom": "Si1", "which_is": "Si in SiMe3(OMe), bonded to O and 3 C", "atoms_like_it_with_itself": 1, "bond_lengths_ang": {"O": [1.7], "C": [1.85, 1.86, 1.87]}, "height_over_the_clean_face's_outermost_heavy_atom_ang": 0.0, "binding_energy_eV": {"r²SCAN": 105.9, "HSE06": 105.94, "PBEsol": 105.8}, "shifts": [{"from": "free SiMe3(OMe)'s Si bonded to O and 3 C", "eV": {"r²SCAN": -0.42, "HSE06": -0.4, "PBEsol": -0.5}, "initial-state_part_in_r²SCAN_eV": 0.64, "final-state_part_in_r²SCAN_eV": -1.06}], "in_r²SCAN": {"bader_charge_without_and_with_the_hole_e": [2.9, 2.14], "species'_gain_of_bader_electrons_with_the_hole": 0.1, "correction_for_the_hole's_images_already_included_eV": 2.91}}, {"line": "O 1s", "atom": "O2", "which_is": "O in SiMe3(OMe), bonded to C and Si, and to Hf of the surface", "atoms_like_it_with_itself": 1, "bond_lengths_ang": {"C": [1.44], "Si": [1.7], "surface Hf": [2.39]}, "height_over_the_clean_face's_outermost_heavy_atom_ang": -1.2, "binding_energy_eV": {"r²SCAN": 537.35, "HSE06": 537.33, "PBEsol": 537.35}, "shifts": [{"from": "the substrate's own line", "eV": {"r²SCAN": 3.0, "HSE06": 2.99, "PBEsol": 2.83}, "initial-state_part_in_r²SCAN_eV": 1.88, "final-state_part_in_r²SCAN_eV": 1.12}, {"from": "free SiMe3(OMe)'s O bonded to C and Si", "eV": {"r²SCAN": -0.23, "HSE06": -0.21, "PBEsol": -0.33}, "initial-state_part_in_r²SCAN_eV": 1.21, "final-state_part_in_r²SCAN_eV": -1.44}], "in_r²SCAN": {"bader_charge_without_and_with_the_hole_e": [-1.38, -0.8], "species'_gain_of_bader_electrons_with_the_hole": 0.12, "correction_for_the_hole's_images_already_included_eV": 2.74}}, {"line": "C 1s", "atom": "C3", "which_is": "C in SiMe3(OMe), bonded to 3 H and O", "atoms_like_it_with_itself": 1, "bond_lengths_ang": {"H": [1.09, 1.09, 1.09], "O": [1.44]}, "height_over_the_clean_face's_outermost_heavy_atom_ang": -1.2, "binding_energy_eV": {"r²SCAN": 291.17, "HSE06": 291.22, "PBEsol": 291.0}, "shifts": [{"from": "free SiMe3(OMe)'s C bonded to 3 H and O", "eV": {"r²SCAN": -0.97, "HSE06": -0.93, "PBEsol": -1.07}, "initial-state_part_in_r²SCAN_eV": 0.45, "final-state_part_in_r²SCAN_eV": -1.42}], "in_r²SCAN": {"bader_charge_without_and_with_the_hole_e": [0.42, -0.61], "species'_gain_of_bader_electrons_with_the_hole": 0.11, "correction_for_the_hole's_images_already_included_eV": 2.71}}, {"line": "C 1s", "atom": "C4", "which_is": "C in SiMe3(OMe), bonded to 3 H and Si", "atoms_like_it_with_itself": 3, "bond_lengths_ang": {"H": [1.09, 1.09, 1.09], "Si": [1.86]}, "height_over_the_clean_face's_outermost_heavy_atom_ang": 0.0, "binding_energy_eV": {"r²SCAN": 288.98, "HSE06": 289.02, "PBEsol": 288.96}, "shifts": [{"from": "free SiMe3(OMe)'s C bonded to 3 H and Si", "eV": {"r²SCAN": -0.83, "HSE06": -0.81, "PBEsol": -0.9}, "initial-state_part_in_r²SCAN_eV": 0.3, "final-state_part_in_r²SCAN_eV": -1.13}], "in_r²SCAN": {"bader_charge_without_and_with_the_hole_e": [-0.63, -1.43], "species'_gain_of_bader_electrons_with_the_hole": 0.09, "range_of_the_like_atoms'_initial-state_shifts_from_this_one_eV": [-0.17, 0.19], "correction_for_the_hole's_images_already_included_eV": 2.89}}, {"line": "Hf 4f7/2", "atom": "Hf5", "which_is": "surface Hf bonded to 6 O, and to O of the species", "atoms_like_it_with_itself": 1, "bond_lengths_ang": {"O": [2.01, 2.07, 2.08, 2.12, 2.21, 2.27], "species O": [2.39]}, "height_over_the_clean_face's_outermost_heavy_atom_ang": -3.2, "binding_energy_eV": {"r²SCAN": 20.81, "HSE06": 20.8, "PBEsol": 20.45}, "shifts": [{"from": "the substrate's own line", "eV": {"r²SCAN": 0.29, "HSE06": 0.3, "PBEsol": 0.26}, "initial-state_part_in_r²SCAN_eV": 0.21, "final-state_part_in_r²SCAN_eV": 0.08}], "in_r²SCAN": {"bader_charge_without_and_with_the_hole_e": [2.64, 2.79], "correction_for_the_hole's_images_already_included_eV": 2.46}}], "agreement_of_the_functionals": {"shifts_whose_sign_they_agree_on": 6, "shifts_whose_sign_they_disagree_on": 0, "their_mean_span": "0.11 eV, or 12% of the shifts' mean size"}, "clean_face's_top_atoms'_binding_energies_in_r²SCAN_eV": ["O bonded to H and 2 Hf, 2.6 Å deep: 535.39", "O bonded to H and 2 Hf, 1.3 Å deep: 536.52", "Hf bonded to 6 O, 3.3 Å deep: 20.79", "O bonded to H and Hf, 1.5 Å deep: 535.20", "Hf bonded to 7 O, 3.3 Å deep: 20.74", "O bonded to 3 Hf, 3.4 Å deep: 534.43", "O bonded to 4 Hf, 3.5 Å deep: 533.94", "O bonded to 4 Hf, 3.2 Å deep: 534.44"], "structure": {"about": "In Å, with z along the outward normal. The atoms with lines are numbered, and the rest of the species and the slab's nearest atoms follow.", "cell_ang": [[11.045, 0.0, 0.0], [-0.301, 10.819, 0.0], [0.0, 0.0, 25.0]], "atoms": ["Si1 0.00 0.00 0.00", "O2 -0.84 0.81 -1.23", "C3 -0.74 2.25 -1.22", "C4 1.77 0.57 -0.03", "Hf5 -1.57 -0.27 -3.24", "H 2.36 -0.02 0.68", "H 1.90 1.62 0.24", "H 2.18 0.43 -1.03", "C -0.85 0.45 1.60", "H -1.90 0.12 1.57", "H -0.37 -0.06 2.44", "H -0.84 1.52 1.82", "C -0.09 -1.83 -0.26", "H -0.05 -2.32 0.72", "H 0.77 -2.18 -0.83", "H -1.01 -2.20 -0.74", "H -0.68 2.62 -0.19", "H -1.62 2.66 -1.71", "H 0.16 2.56 -1.76", "O -2.52 -0.77 -4.93", "O -0.65 1.30 -4.23", "O 0.46 -0.74 -3.13", "O -3.13 -0.68 -1.87", "O -2.94 1.46 -3.35", "O -1.26 -2.48 -3.62", "O -2.64 -3.62 -1.55", "H 4.61 -11.34 -1.05", "H -3.27 -1.62 -1.68", "O 3.39 -10.01 -3.40", "O -0.92 -6.54 -3.70", "O 2.82 -2.63 -2.62", "H 3.51 -7.04 -0.89", "O 1.77 -8.08 -4.26", "O 4.18 -7.65 -1.23", "H -3.21 -4.14 -0.98", "Hf 0.95 -2.66 -3.74", "O 6.87 -8.46 -0.86", "O 5.23 -11.39 -1.78", "O 0.25 -4.42 -2.86", "O -3.30 -5.98 -2.63", "O 2.58 -6.20 -2.66", "Hf 1.02 -6.09 -3.91", "H 7.12 -8.47 0.06"]}, "run_times": ["the ground state of a slab in VASP, in PBEsol and then r²SCAN and then HSE06, with its answer to a field (123 atoms): 2,095 s on 16 vCPUs (AMD EPYC).", "a core hole of a slab in VASP, in PBEsol and then r²SCAN and then HSE06, 5 runs (123 atoms): 927 to 1,484 s each on 16 vCPUs (AMD EPYC, Intel Xeon)."]}